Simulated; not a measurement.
{"formula": "SrCaTe2", "space_group": "P4/mmm", "property": "effective masses", "method": {"name": "r²SCAN+rVV10 without spin–orbit coupling or phonons, as the bare bands' conductivity masses, averaged over each edge's carriers at 300 K", "program": "The DFT code and BoltzTraP2 26.3.1", "known_error": "In our tests against HSE06 with spin–orbit coupling, r²SCAN's mean masses were 8% off for the electrons of 12 semiconductors and 13% off for the holes of nine, which were mostly too light."}, "notes": ["A carrier's mass is the harmonic mean over directions.", "The distance to the next band is the least at one k-point, among the states within 0.1 eV of the edge.", "Spin–orbit coupling on its heavy atoms can change the masses markedly.", "Spin–orbit coupling splits a degenerate valence top, and can make the holes' density-of-states mass lighter.", "The remaining notes are on the crystal's structure and ground state.", "The gap in r²SCAN+rVV10 is typically 20 to 30% too narrow, by our tests.", "With spin–orbit coupling a gap in r²SCAN+rVV10 is usually too narrow, so it needn't be nearer the real one than the gap without."], "caution": "Some of these results are doubtful; see the notes after them.", "values": {"electron_mass_mₑ": 0.36, "electron_masses_by_direction_mₑ": {"in the ab plane": 0.37, "along c": 0.36}, "electron_density_of_states_mass_mₑ": 0.93, "effective_density_of_conduction_states_at_300_K_per_cm3": 2.3e+19, "conduction_bottom_at": "Γ", "distance_to_the_next_conduction_band_eV": 0.0, "hole_mass_mₑ": 0.63, "hole_masses_by_direction_mₑ": {"in the ab plane": 0.62, "along c": 0.63}, "hole_density_of_states_mass_mₑ": 1.2, "effective_density_of_valence_states_at_300_K_per_cm3": 3.4e+19, "valence_top_at": "Γ", "distance_to_the_next_valence_band_eV": 0.0}, "structure": {"cell": {"a": 4.609, "c": 6.517}, "sites": [["Sr", "1a", 0, 0, 0], ["Ca", "1d", 0.5, 0.5, 0.5], ["Te", "1b", 0, 0, 0.5], ["Te", "1c", 0.5, 0.5, 0]], "relaxed_in": "r²SCAN+rVV10", "starting_structure": "a calculated one from the Alexandria database"}, "ground_state": {"method": "r²SCAN+rVV10", "program": "dft", "energy_above_hull_meV_per_atom": 22, "magnetic_order": "none"}, "notes_on_the_results": {"notes": ["Three bands meet at the valence top, to within 5 meV.", "With spin–orbit coupling the conduction bottom is at M, so the electrons' masses may differ from these.", "The remaining notes are on the crystal's structure and ground state.", "Another structure of this formula, one from Alexandria in space group R-3m, lies 16 meV per atom below the crystal."]}, "run_times": {"this_property": ["r²SCAN+rVV10 single point with band energies, 4 runs (4 atoms, 64 k-points): from 7 s (bands at 50 k-points) to 11 s (bands at 237 k-points) on 4 vCPUs (AMD EPYC), summing to 39 s.", "r²SCAN+rVV10 single point with band energies, 2 runs (4 atoms, 64 k-points, bands at 320 k-points): 6 s each on 16 vCPUs (AMD EPYC).", "BoltzTraP2, band interpolation and Boltzmann transport (4 atoms, 5 bands, 577 irreducible k-points): 20 s on 4 vCPUs (Intel Xeon).", "Together these used 7.1 vCPU-minutes."]}}